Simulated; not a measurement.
{"formula": "Ag2CuRhO4", "space_group": "P2/m", "property": "plasma frequency and Fermi velocity", "method": {"name": "r²SCAN+U (U = 3 eV on Cu)", "program": "The DFT code and BoltzTraP2 26.3.1", "known_error": "In our tests on 28 metals, its plasma frequencies missed the measured ones by 13% in the median and were mostly too high, most of all in the magnets Fe and FeSn, at 1.7 and 2.6 times the measured."}, "notes": ["BoltzTraP2 interpolated the bands from 574 irreducible k-points. The sums over the Fermi surface are at 300 K, without spin–orbit coupling. The plasma frequency is Drude's, unscreened. All electrons are taken to have one mean free path λ, which isn't calculated. Correlations that make electrons heavier are left out.", "These figures depend on the U, and this method can leave a real Mott insulator metallic.", "These are the figures of the magnetic order that is given, and can change much with that order.", "The remaining notes are on the crystal's structure and ground state.", "r²SCAN+U can choose the wrong magnetic order, or give one to a crystal that really has none."], "caution": "The crystal's structure or ground state is in some doubt; see the notes after the results.", "structure": {"cell": {"a": 5.439, "b": 2.992, "c": 6.519, "beta": 108.62}, "sites": [["Ag", "1a", 0, 0, 0], ["Ag", "1e", 0.5, 0.5, 0], ["Cu", "1f", 0, 0.5, 0.5], ["Rh", "1g", 0.5, 0, 0.5], ["O", "2m", 0.1135, 0, 0.349], ["O", "2n", 0.4485, 0.5, 0.6784]], "relaxed_in": "r²SCAN+U (U = 3 eV on Cu)", "starting_structure": "a calculated one, made by putting other elements into a structure from the Materials Project or the Crystallography Open Database and relaxing it with the learned potential PET-OMat"}, "values": {"plasma_frequency_eV": 1.81, "rms_fermi_velocity_1e5_m_per_s": 2.07, "resistivity_times_mean_free_path_1e-16_ohm_m2": 33.8, "lowest_plasma_frequency_eV": 1.47, "highest_plasma_frequency_eV": 2.24, "resistivity_times_mean_free_path_along_best_axis_1e-16_ohm_m2": 21.5, "resistivity_times_mean_free_path_along_worst_axis_1e-16_ohm_m2": 49.0, "spin_polarisation_of_current_percent": 99}, "ground_state": {"method": "r²SCAN+U", "program": "dft", "energy_above_hull_meV_per_atom": 0, "magnetic_order": "ferrimagnetic", "kind_of_order_is_decided_in_this_method": false}, "notes_on_the_results": {"notes": ["The plasma frequency is 2.24 eV along b, 1.63 at 6° from the normal to the bc plane and 1.47 at 6° from c, with a root mean square of 1.81.", "The resistivity times λ is 21.5 × 10⁻¹⁶ Ω m² along b, 45.9 at 8° from a and 49.0 at 8° from the normal to the ab plane, with a harmonic mean of 33.8.", "The mean plasma frequency is 1.81 eV for the spin of the positive moments and 0.11 eV for the spin of the negative moments, which add in squares. In these sums the two spins have 0.36 and 0.00 states per eV and atom. With one relaxation time, the current's spin polarisation is 99%, in favour of the spin of the positive moments.", "The remaining notes are on the crystal's structure and ground state.", "The magnetic order is undecided, since the lowest states are too close to rank with confidence.", "The crystal comes out as a metal with its U, which suits insulators: a U favours moments, and an order of charges or orbitals that would open a gap can be missed.", "The ground state leaves out spin–orbit coupling, which is strong on Rh, and can change or remove the moments, and with them the order and any gap."]}, "run_times": {"this_property": ["r²SCAN+U single point with band energies, 3 runs (8 atoms, 1,152 k-points, spin-polarised): from 22 s (bands at 198 k-points) to 32 s (bands at 320 k-points) on 16 vCPUs (AMD EPYC), summing to 86 s.", "BoltzTraP2, band interpolation and Boltzmann transport, 2 runs (8 atoms, 4 bands): 3 s (198 irreducible k-points) and 4 s (574 irreducible k-points) on 4 vCPUs (AMD EPYC).", "Together these used 23 vCPU-minutes."]}}